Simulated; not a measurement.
{"formula": "C5H4O4N2", "space_group": "P2_1", "property": "refractive index and optical absorption", "method": {"name": "r²SCAN+rVV10 by independent particles, moved to HSE06's gap, without excitons, local fields, phonons or spin–orbit coupling", "program": "dft", "known_error": "In our tests on three crystals of molecules or rare-gas atoms the refractive index was 6 to 9% too high, partly because their relaxed cells are denser than the measured ones."}, "notes": ["Local fields, which are strong in a molecule or a molecular ion, would lower the index most along its bonds, and can halve the birefringence, though they hardly changed a carbonate's.", "The onsets rest on HSE06's gap, which is too narrow in such crystals, and leave out excitons, which lower a real edge and so take back much of that error, or reverse it. In our two tests, that gap lay 0.3 and 0.4 eV above the measured edge of absorption.", "Coordinates of k are in the reciprocal axes of the conventional cell.", "The remaining notes are on the crystal's structure and ground state.", "In a crystal of molecules, the gap in r²SCAN+rVV10 was typically 35 to 45% narrower than by G₀W₀ in our tests."], "values": {"refractive_index_at_long_wavelengths": 1.97, "electronic_permittivity": 3.89, "refractive_index_at_589_nm": 2.2, "refractive_index_at_589_nm_by_polarisation": {"at 10° from a": 2.02, "at 14° from c": 2.2, "along b": 2.37}, "birefringence_at_long_wavelengths": 0.196, "birefringence_at_589_nm": 0.35, "abbe_number": 3.6, "onset_of_direct_absorption_at_1_per_μm_eV": 2.93, "onset_above_band_gap_eV": 0.11, "onset_of_direct_absorption_at_10_per_μm_eV": 2.93, "direct_absorption_at_589_nm_per_μm": 0, "efficiency_of_an_ideal_solar_cell_0.5_μm_thick_by_direct_absorption_percent": 4.8}, "structure": {"cell": {"a": 6.27, "b": 4.582, "c": 10.293, "beta": 93.55}, "sites": [["C", "2a", 0.0301, 0, 0.2907], ["C", "2a", 0.0535, 0.2789, 0.6326], ["C", "2a", 0.1366, 0.5965, 0.7918], ["C", "2a", 0.1433, 0.8268, 0.8851], ["C", "2a", 0.2649, 0.2576, 0.6737], ["H", "2a", 0.0308, 0.6496, 0.4413], ["H", "2a", -0.0052, 0.9422, 0.8987], ["H", "2a", 0.1919, 0.081, 0.2945], ["H", "2a", 0.4432, 0.2119, 0.0473], ["O", "2a", 0.2957, 0.1317, 0.0282], ["O", "2a", 0.3192, 0.4471, 0.7704], ["O", "2a", 0.3682, 0.883, 0.5515], ["O", "2a", 0.4035, 0.5585, 0.2996], ["N", "2a", 0.3196, 0.9015, 0.9465], ["N", "2a", 0.4211, 0.0557, 0.6397]], "relaxed_in": "r²SCAN+rVV10", "starting_structure": "a measured one from the Crystallography Open Database"}, "ground_state": {"method": "r²SCAN+rVV10", "program": "dft", "energy_above_hull_meV_per_atom": 588, "magnetic_order": "none"}, "notes_on_the_results": {"notes": ["Every transition is moved up by 0.76 eV, which makes the least direct gap 2.93 eV, as in HSE06. The band gap in HSE06 is 2.82 eV, and without phonons nothing is absorbed between the two.", "The transition across r²SCAN+rVV10's least direct gap, at a point near k = (0.42, 0.3, −0.25), is weak: its Kane energy 2|p|²/m is 0.45 eV, as a mean over polarisations. The first transition at that point whose mean Kane energy is 1 eV or more lies 1.79 eV higher. But absorption is strong just above that gap, so the transition across the least direct gap doesn't describe the edge.", "The polarisations' onsets lie close together: their spread, from where one reaches 1 per μm to where all do, is 0.06 eV.", "Up to 10 eV, the mean ε₂, smoothed by 0.1 eV, has 6 peaks, of which the lowest in energy and the most prominent are 13 at 3.1 eV, 6.1 at 4.7 eV, 0.86 at 7.0 eV and 1.7 at 9.4 eV.", "Sunlight (AM1.5G) offers 2.9 mA/cm² above the band gap of 2.82 eV, of which a film 500 nm thick on a mirror, with no reflection at its front, absorbs 2.1 by direct transitions. With only the radiative loss of a perfect absorber with that gap, a film's efficiency would be 4.8%.", "The remaining notes are on the crystal's structure and ground state.", "Its volume ends 8% smaller than in the measured structure from which it began. The calculation leaves out thermal and zero-point expansion."]}, "run_times": {"this_property": ["HSE06 single point with band energies (30 atoms, 32 k-points, bands at 7 k-points): 39 s on 16 vCPUs (Intel Xeon).", "r²SCAN+rVV10 single point with independent-particle optics (30 atoms, 60 k-points, 30-point k-mesh for the optics, 131 bands, k·p interpolation between the k-points): 22 s on 16 vCPUs (Intel Xeon).", "r²SCAN+rVV10 single point with independent-particle optics (30 atoms, 60 k-points, 1 k-point for the optics, 40 empty bands): 15 s on 16 vCPUs (Intel Xeon).", "Together these used 20 vCPU-minutes."]}}